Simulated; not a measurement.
{"formula": "Na3BiCl6", "space_group": "R-3", "property": "band gap", "method": {"name": "HSE06, without phonons or spin–orbit coupling, but for the values that name the coupling", "program": "dft", "known_error": "In our tests on 56 compounds of Tl, Pb or Bi, HSE06 without spin–orbit coupling missed the measured gap by 0.5 eV on average, and was usually too wide."}, "notes": ["The change that spin–orbit coupling makes to the gap is from HSE06 made self-consistent with it.", "In our tests on 16 gaps under 4 eV, HSE06 with the coupling was 0.2 eV narrower than measured on average, and it can be 1 eV narrower in an ionic crystal.", "Coordinates of k are in the reciprocal axes of the conventional cell."], "caution": "The crystal's structure or ground state is in some doubt; see the notes after the results.", "structure": {"cell": {"a": 6.973, "c": 19.051}, "sites": [["Na", "3a", 0, 0, 0], ["Na", "6c", 0, 0, 0.3076], ["Bi", "3b", 0, 0, 0.5], ["Cl", "18f", 0.0197, 0.3164, 0.5876]], "relaxed_in": "r²SCAN+rVV10", "starting_structure": "a calculated one, made by putting other elements into a structure from the Materials Project or the Crystallography Open Database and relaxing it with the learned potential PET-OMat"}, "values": {"band_gap_eV": 4.94, "gap_type": "indirect", "valence_top_at": "zone-boundary point k = (0, 0, 1.5)", "conduction_bottom_at": "zone-boundary point k = (0.5, 0, 0.5)", "least_direct_gap_eV": 5.17, "least_direct_gap_at": "zone-boundary point k = (0.5, 0, 0.5)", "band_gap_with_spin_orbit_eV": 3.83, "least_direct_gap_with_spin_orbit_eV": 4.02}, "ground_state": {"method": "r²SCAN+rVV10", "program": "dft", "energy_above_hull_meV_per_atom": 20, "band_gap_eV": 4.39, "band_gap_with_spin_orbit_eV": 3.3, "magnetic_order": "none"}, "notes_on_the_results": {"notes": ["The remaining notes are on the crystal's structure and ground state.", "Another structure of this formula, one built by analogy with a form of Na₃GdI₆, in space group C2, lies 11 meV per atom below the crystal."]}, "run_times": {"this_property": ["HSE06 single point with band energies, 2 runs (10 atoms): 11 s (25 k-points, bands at 3 k-points) and 12 s (16 k-points, bands at 2 k-points) on 16 vCPUs (Intel Xeon).", "HSE06+SOC single point with band energies (10 atoms, 16 k-points, bands at 2 k-points): 57 s on 16 vCPUs (Intel Xeon).", "Together these used 21 vCPU-minutes."]}}